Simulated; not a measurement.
{"formula": "Sn(SeO3)2", "space_group": "Pa-3", "property": "shifts of the vibrations at Γ with pressure", "method": {"name": "harmonic modes at Γ, from force constants by perturbation theory in r²SCAN, in cells with 2% less and more volume, with the shape and atoms relaxed", "program": "The DFT code, with our own scripts for the modes and their slopes", "known_error": "In our tests on 14 insulators without moments, half of 62 measured slopes, all under 10 cm⁻¹ per GPa, were met within 0.4, and nine in ten within 1.1."}, "notes": ["A Grüneisen parameter is −d ln ν/d ln V, and a slope is that times the frequency over the bulk modulus, both at zero pressure and 0 K.", "Under 50 cm⁻¹ neither a Grüneisen parameter nor a slope counts as a value, since a small error in the forces can change them much.", "In our tests, two codes' Grüneisen parameters differed by up to 0.15 for lines above 170 cm⁻¹, and mostly by up to 0.4 for those from 90 to 150, and none under 90 was compared. For a line near 90 cm⁻¹ that pressure softens fast, they were −5.9 and −4.4.", "Polar modes are taken at their transverse frequencies.", "The values leave out spin–orbit coupling.", "The remaining notes are on the crystal's structure and ground state.", "The gap in r²SCAN is typically 20 to 30% too narrow, by our tests."], "values": {"highest_mode_slope_cm-1_per_GPa": 1.4, "highest_mode_gruneisen_parameter": 0.07, "least_gruneisen_parameter_of_modes_from_50_cm-1": -0.6, "modes": [{"frequency_cm-1": 47, "symmetry": "Tg", "allowed_in": "Raman", "gruneisen_parameter": null, "slope_cm-1_per_GPa": null, "kinetic_energy_and_motion": "O 79%, Se 21%; turns SeO₃ groups"}, {"frequency_cm-1": 69, "symmetry": "Eu", "allowed_in": "neither Raman nor infrared", "gruneisen_parameter": 0.1, "slope_cm-1_per_GPa": 0.1, "kinetic_energy_and_motion": "Se 46%, Sn 33%, O 21%; shifts SeO₃ groups"}, {"frequency_cm-1": 76, "symmetry": "Tu", "allowed_in": "infrared", "gruneisen_parameter": -0.6, "slope_cm-1_per_GPa": -1.1, "kinetic_energy_and_motion": "Sn 36%, Se 34%, O 30%"}, {"frequency_cm-1": 93, "symmetry": "Ag", "allowed_in": "Raman", "gruneisen_parameter": 2.9, "slope_cm-1_per_GPa": 6.5, "kinetic_energy_and_motion": "Se 71%, O 29%; shifts SeO₃ groups"}, {"frequency_cm-1": 94, "symmetry": "Au", "allowed_in": "neither Raman nor infrared", "gruneisen_parameter": 0.2, "slope_cm-1_per_GPa": 0.5, "kinetic_energy_and_motion": "O 41%, Se 38%, Sn 21%; shifts SeO₃ groups"}, {"frequency_cm-1": 101, "symmetry": "Tg", "allowed_in": "Raman", "gruneisen_parameter": 0.1, "slope_cm-1_per_GPa": 0.3, "kinetic_energy_and_motion": "Se 66%, O 34%; shifts SeO₃ groups"}, {"frequency_cm-1": 122, "symmetry": "Tg", "allowed_in": "Raman", "gruneisen_parameter": 1.0, "slope_cm-1_per_GPa": 3.1, "kinetic_energy_and_motion": "Se 72%, O 28%; shifts SeO₃ groups"}, {"frequency_cm-1": 128, "symmetry": "Tu", "allowed_in": "infrared", "gruneisen_parameter": 0.3, "slope_cm-1_per_GPa": 1.0, "kinetic_energy_and_motion": "Se 69%, O 20%; shifts SeO₃ groups"}, {"frequency_cm-1": 129, "symmetry": "Tu", "allowed_in": "infrared", "gruneisen_parameter": 0.9, "slope_cm-1_per_GPa": 2.8, "kinetic_energy_and_motion": "O 82%, Se 16%; turns SeO₃ groups"}, {"frequency_cm-1": 131, "symmetry": "Au", "allowed_in": "neither Raman nor infrared", "gruneisen_parameter": 1.8, "slope_cm-1_per_GPa": 5.8, "kinetic_energy_and_motion": "O 51%, Se 34%, Sn 15%"}, {"frequency_cm-1": 165, "symmetry": "Eg", "allowed_in": "Raman", "gruneisen_parameter": 0.5, "slope_cm-1_per_GPa": 1.8, "kinetic_energy_and_motion": "Se 75%, O 25%; shifts SeO₃ groups"}, {"frequency_cm-1": 168, "symmetry": "Tu", "allowed_in": "infrared", "gruneisen_parameter": 0.5, "slope_cm-1_per_GPa": 1.9, "kinetic_energy_and_motion": "Sn 56%, O 32%"}, {"frequency_cm-1": 175, "symmetry": "Tg", "allowed_in": "Raman", "gruneisen_parameter": 0.24, "slope_cm-1_per_GPa": 1.0, "kinetic_energy_and_motion": "Se 53%, O 47%; shifts SeO₃ groups"}, {"frequency_cm-1": 181, "symmetry": "Tu", "allowed_in": "infrared", "gruneisen_parameter": 0.47, "slope_cm-1_per_GPa": 2.1, "kinetic_energy_and_motion": "Sn 44%, Se 28%, O 28%"}, {"frequency_cm-1": 191, "symmetry": "Ag", "allowed_in": "Raman", "gruneisen_parameter": 0.51, "slope_cm-1_per_GPa": 2.4, "kinetic_energy_and_motion": "O 98%; turns SeO₃ groups"}, {"frequency_cm-1": 192, "symmetry": "Eu", "allowed_in": "neither Raman nor infrared", "gruneisen_parameter": 0.54, "slope_cm-1_per_GPa": 2.5, "kinetic_energy_and_motion": "Sn 45%, O 31%, Se 24%"}, {"frequency_cm-1": 225, "symmetry": "Au", "allowed_in": "neither Raman nor infrared", "gruneisen_parameter": 0.29, "slope_cm-1_per_GPa": 1.6, "kinetic_energy_and_motion": "Sn 56%, O 40%"}, {"frequency_cm-1": 237, "symmetry": "Tu", "allowed_in": "infrared", "gruneisen_parameter": 0.21, "slope_cm-1_per_GPa": 1.2, "kinetic_energy_and_motion": "Sn 59%, Se 22%, O 19%"}, {"frequency_cm-1": 238, "symmetry": "Eg", "allowed_in": "Raman", "gruneisen_parameter": 0.98, "slope_cm-1_per_GPa": 5.7, "kinetic_energy_and_motion": "O 98%"}, {"frequency_cm-1": 265, "symmetry": "Tu", "allowed_in": "infrared", "gruneisen_parameter": 0.4, "slope_cm-1_per_GPa": 2.6, "kinetic_energy_and_motion": "O 81%"}, {"frequency_cm-1": 267, "symmetry": "Tg", "allowed_in": "Raman", "gruneisen_parameter": 0.73, "slope_cm-1_per_GPa": 4.7, "kinetic_energy_and_motion": "O 95%"}, {"frequency_cm-1": 274, "symmetry": "Eu", "allowed_in": "neither Raman nor infrared", "gruneisen_parameter": 0.3, "slope_cm-1_per_GPa": 2.0, "kinetic_energy_and_motion": "O 89%"}, {"frequency_cm-1": 280, "symmetry": "Tu", "allowed_in": "infrared", "gruneisen_parameter": 0.55, "slope_cm-1_per_GPa": 3.7, "kinetic_energy_and_motion": "O 91%"}, {"frequency_cm-1": 291, "symmetry": "Tg", "allowed_in": "Raman", "gruneisen_parameter": 0.64, "slope_cm-1_per_GPa": 4.5, "kinetic_energy_and_motion": "O 95%"}, {"frequency_cm-1": 430, "symmetry": "Tg", "allowed_in": "Raman", "gruneisen_parameter": 0.8, "slope_cm-1_per_GPa": 8.4, "kinetic_energy_and_motion": "O 89%"}, {"frequency_cm-1": 432, "symmetry": "Eg", "allowed_in": "Raman", "gruneisen_parameter": 0.74, "slope_cm-1_per_GPa": 7.7, "kinetic_energy_and_motion": "O 93%; bends SeO₃ groups"}, {"frequency_cm-1": 434, "symmetry": "Tg", "allowed_in": "Raman", "gruneisen_parameter": 0.82, "slope_cm-1_per_GPa": 8.7, "kinetic_energy_and_motion": "O 84%, Se 16%"}, {"frequency_cm-1": 469, "symmetry": "Tu", "allowed_in": "infrared", "gruneisen_parameter": 0.99, "slope_cm-1_per_GPa": 11.3, "kinetic_energy_and_motion": "O 75%; stretches Sn–O"}, {"frequency_cm-1": 473, "symmetry": "Eu", "allowed_in": "neither Raman nor infrared", "gruneisen_parameter": 1.0, "slope_cm-1_per_GPa": 11.5, "kinetic_energy_and_motion": "O 73%; stretches Sn–O"}, {"frequency_cm-1": 482, "symmetry": "Tu", "allowed_in": "infrared", "gruneisen_parameter": 0.97, "slope_cm-1_per_GPa": 11.3, "kinetic_energy_and_motion": "O 76%; stretches Sn–O"}, {"frequency_cm-1": 536, "symmetry": "Ag", "allowed_in": "Raman", "gruneisen_parameter": 0.7, "slope_cm-1_per_GPa": 9.1, "kinetic_energy_and_motion": "O 79%, Se 21%; bends SeO₃ groups"}, {"frequency_cm-1": 547, "symmetry": "Tu", "allowed_in": "infrared", "gruneisen_parameter": 0.58, "slope_cm-1_per_GPa": 7.7, "kinetic_energy_and_motion": "O 75%, Se 19%; bends SeO₃ groups"}, {"frequency_cm-1": 559, "symmetry": "Au", "allowed_in": "neither Raman nor infrared", "gruneisen_parameter": 0.53, "slope_cm-1_per_GPa": 7.2, "kinetic_energy_and_motion": "O 75%, Se 19%; bends SeO₃ groups"}, {"frequency_cm-1": 563, "symmetry": "Tg", "allowed_in": "Raman", "gruneisen_parameter": 0.72, "slope_cm-1_per_GPa": 9.8, "kinetic_energy_and_motion": "O 82%, Se 18%; bends SeO₃ groups"}, {"frequency_cm-1": 677, "symmetry": "Tg", "allowed_in": "Raman", "gruneisen_parameter": 0.38, "slope_cm-1_per_GPa": 6.2, "kinetic_energy_and_motion": "O 85%; stretches Se–O antisymmetrically"}, {"frequency_cm-1": 679, "symmetry": "Eg", "allowed_in": "Raman", "gruneisen_parameter": 0.4, "slope_cm-1_per_GPa": 6.6, "kinetic_energy_and_motion": "O 84%, Se 16%; stretches Se–O antisymmetrically"}, {"frequency_cm-1": 726, "symmetry": "Tu", "allowed_in": "infrared", "gruneisen_parameter": 0.26, "slope_cm-1_per_GPa": 4.7, "kinetic_energy_and_motion": "O 87%; stretches Se–O antisymmetrically"}, {"frequency_cm-1": 731, "symmetry": "Eu", "allowed_in": "neither Raman nor infrared", "gruneisen_parameter": 0.27, "slope_cm-1_per_GPa": 4.7, "kinetic_energy_and_motion": "O 86%; stretches Se–O antisymmetrically"}, {"frequency_cm-1": 737, "symmetry": "Tu", "allowed_in": "infrared", "gruneisen_parameter": 0.27, "slope_cm-1_per_GPa": 4.9, "kinetic_energy_and_motion": "O 86%; stretches Se–O antisymmetrically"}, {"frequency_cm-1": 832, "symmetry": "Tg", "allowed_in": "Raman", "gruneisen_parameter": 0.15, "slope_cm-1_per_GPa": 3.0, "kinetic_energy_and_motion": "O 90%; stretches Se–O"}, {"frequency_cm-1": 859, "symmetry": "Au", "allowed_in": "neither Raman nor infrared", "gruneisen_parameter": 0.09, "slope_cm-1_per_GPa": 1.9, "kinetic_energy_and_motion": "O 92%; stretches Se–O symmetrically"}, {"frequency_cm-1": 863, "symmetry": "Tg", "allowed_in": "Raman", "gruneisen_parameter": 0.07, "slope_cm-1_per_GPa": 1.4, "kinetic_energy_and_motion": "O 91%; stretches Se–O"}, {"frequency_cm-1": 865, "symmetry": "Tu", "allowed_in": "infrared", "gruneisen_parameter": 0.11, "slope_cm-1_per_GPa": 2.3, "kinetic_energy_and_motion": "O 92%; stretches Se–O symmetrically"}, {"frequency_cm-1": 876, "symmetry": "Ag", "allowed_in": "Raman", "gruneisen_parameter": 0.07, "slope_cm-1_per_GPa": 1.4, "kinetic_energy_and_motion": "O 94%; stretches Se–O symmetrically"}], "bulk_modulus_GPa": 41}, "structure": {"cell": {"a": 8.226}, "sites": [["Sn", "4a", 0, 0, 0], ["Se", "8c", 0.3332, 0.3332, 0.3332], ["O", "24d", 0.0332, 0.7446, 0.465]], "relaxed_in": "r²SCAN", "starting_structure": "a calculated one from the Materials Project"}, "ground_state": {"method": "r²SCAN", "program": "dft", "energy_above_hull_meV_per_atom": 0, "magnetic_order": "none"}, "notes_on_the_results": {"notes": ["A separate calculation of its harmonic spectrum, by frozen waves, found no imaginary mode at its own wavevectors."]}, "run_times": {"this_property": ["r²SCAN relaxation in a fixed cell, 3 runs (36 atoms, 5×5×5 k-mesh): from 16 s (2 steps) to 89 s (5 steps) on 16 vCPUs, summing to 2.2 min.", "r²SCAN DFPT Γ-point phonons with their ground state, 3 runs (36 atoms, 3×3×3 k-mesh): 66 to 75 s each on 16 vCPUs, summing to 3.5 min.", "Together these used 92 vCPU-minutes."]}}